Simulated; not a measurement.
{"formula": "VRh8Ga2", "space_group": "C2/m", "property": "plasma frequency and Fermi velocity", "method": {"name": "r²SCAN", "program": "The DFT code and BoltzTraP2 26.3.1", "known_error": "In our tests on 28 metals, its plasma frequencies missed the measured ones by 13% in the median and were mostly too high, most of all in the magnets Fe and FeSn, at 1.7 and 2.6 times the measured."}, "notes": ["BoltzTraP2 interpolated the bands from 2974 irreducible k-points. The sums over the Fermi surface are at 300 K, without spin–orbit coupling. The plasma frequency is Drude's, unscreened. All electrons are taken to have one mean free path λ, which isn't calculated. Correlations that make electrons heavier are left out."], "values": {"plasma_frequency_eV": 2.89, "rms_fermi_velocity_1e5_m_per_s": 2.33, "resistivity_times_mean_free_path_1e-16_ohm_m2": 15.5, "lowest_plasma_frequency_eV": 2.57, "highest_plasma_frequency_eV": 3.1, "resistivity_times_mean_free_path_along_best_axis_1e-16_ohm_m2": 14.2, "resistivity_times_mean_free_path_along_worst_axis_1e-16_ohm_m2": 18.9}, "structure": {"cell": {"a": 13.485, "b": 3.858, "c": 6.047, "beta": 106.65}, "sites": [["V", "2a", 0, 0, 0], ["Rh", "4i", 0.0972, 0, 0.4524], ["Rh", "4i", 0.1781, 0, 0.9156], ["Rh", "4i", 0.3667, 0, 0.8239], ["Rh", "4i", 0.4584, 0, 0.2726], ["Ga", "4i", 0.2755, 0, 0.3483]], "relaxed_in": "r²SCAN", "starting_structure": "a calculated one from the Alexandria database"}, "ground_state": {"method": "r²SCAN", "program": "dft", "energy_above_hull_meV_per_atom": 70, "magnetic_order": "none"}, "notes_on_the_results": {"notes": ["The plasma frequency is 3.10 eV at 24° from the normal to the ab plane, 2.98 along b and 2.57 at 3° from [10−1], with a root mean square of 2.89. On their own k-mesh, these sums have 0.81 states per eV and atom at the Fermi level.", "The resistivity times λ is 14.2 × 10⁻¹⁶ Ω m² at 25° from the normal to the ab plane, 14.3 along b and 18.9 at 4° from [10−1], with a harmonic mean of 15.5."]}, "run_times": {"this_property": ["r²SCAN single point with band energies, 10 runs (11 atoms, 336 k-points): from 10 s (bands at 152 k-points) to 62 s (bands at 320 k-points) on 16 vCPUs, summing to 3.5 min.", "BoltzTraP2, band interpolation and Boltzmann transport, 4 runs (11 atoms, 8 bands): from 5 s (152 irreducible k-points) to 42 s (2,974 irreducible k-points) on 4 vCPUs (Intel Xeon), summing to 60 s.", "Together these used 59 vCPU-minutes."]}}